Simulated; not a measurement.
{"formula": "BaO", "space_group": "P6_3/mmc", "property": "electric field gradients and quadrupole couplings", "method": {"name": "r²SCAN", "program": "dft", "known_error": "In our tests on 74 crystals, 83 quadrupole couplings of various elements lay typically 10% from the measured ones, and within 25% four times in five, though small ones can be far off."}, "notes": ["The gradients are for atoms at rest. Vzz is the tensor's principal value of largest size. A coupling is the size of eQVzz/h, for the isotope's tabulated quadrupole moment Q (Stone, IAEA, INDC(NDS)-0833, 2021). A site's number counts its element's sites in the structure's order.", "The remaining notes are on the crystal's structure and ground state.", "The gap in r²SCAN is typically 20 to 30% too narrow, by our tests."], "values": {"sites": {"Ba1": {"Vzz_1e21_V_per_m2": -2.02, "asymmetry": 0.0, "isotope": "137Ba", "quadrupole_coupling_size_MHz": 11.5, "highest_NQR_line_MHz": 5.75}, "Ba2": {"Vzz_1e21_V_per_m2": -9.82, "asymmetry": 0.0, "isotope": "137Ba", "quadrupole_coupling_size_MHz": 56.0, "highest_NQR_line_MHz": 28.0}, "Ba3": {"Vzz_1e21_V_per_m2": -2.32, "asymmetry": 0.0, "isotope": "137Ba", "quadrupole_coupling_size_MHz": 13.3, "highest_NQR_line_MHz": 6.63}, "Ba4": {"Vzz_1e21_V_per_m2": -9.81, "asymmetry": 0.0, "isotope": "137Ba", "quadrupole_coupling_size_MHz": 56.0, "highest_NQR_line_MHz": 28.0}, "Ba5": {"Vzz_1e21_V_per_m2": -2.32, "asymmetry": 0.0, "isotope": "137Ba", "quadrupole_coupling_size_MHz": 13.3, "highest_NQR_line_MHz": 6.63}, "O1": {"Vzz_1e21_V_per_m2": -0.2, "asymmetry": 0.0, "Vzz_axis": "along c", "isotope": "17O", "quadrupole_coupling_size_MHz": 0.125, "highest_NQR_line_MHz": 0.037}, "O2": {"Vzz_1e21_V_per_m2": 0.034, "asymmetry": 0.0, "Vzz_axis": "along c", "isotope": "17O", "quadrupole_coupling_size_MHz": 0.021, "highest_NQR_line_MHz": 0.006}, "O3": {"Vzz_1e21_V_per_m2": -0.22, "asymmetry": 0.0, "Vzz_axis": "along c", "isotope": "17O", "quadrupole_coupling_size_MHz": 0.135, "highest_NQR_line_MHz": 0.04}, "O4": {"Vzz_1e21_V_per_m2": -0.2, "asymmetry": 0.0, "Vzz_axis": "along c", "isotope": "17O", "quadrupole_coupling_size_MHz": 0.126, "highest_NQR_line_MHz": 0.038}}}, "structure": {"cell": {"a": 3.865, "c": 52.048}, "sites": [["Ba", "2a", 0, 0, 0], ["Ba", "2c", "1/3", "2/3", 0.25], ["Ba", "4e", 0, 0, 0.1252], ["Ba", "4f", "1/3", "2/3", 0.0626], ["Ba", "4f", "1/3", "2/3", 0.6874], ["O", "4e", 0, 0, 0.2184], ["O", "4f", "1/3", "2/3", 0.1563], ["O", "4f", "1/3", "2/3", 0.531], ["O", "4f", "1/3", "2/3", 0.5942]], "relaxed_in": "r²SCAN", "starting_structure": "a calculated one from the Materials Project"}, "ground_state": {"method": "r²SCAN", "program": "dft", "energy_above_hull_meV_per_atom": 10, "magnetic_order": "none"}, "notes_on_the_results": {"notes": ["By Löwdin's projections, O1's p orbital along the axis of Vzz holds 1.66 electrons, and the two across it 1.66 each on average; O3's p orbital along the axis of Vzz holds 1.66 electrons, and the two across it 1.66 each on average; O4's p orbital along the axis of Vzz holds 1.66 electrons, and the two across it 1.66 each on average. These counts move charge from anions to cations, so they compare only between sites with like neighbours, and to about 0.03 electron. In our tests an imbalance of under 0.2 electron followed the gradient poorly.", "The remaining notes are on the crystal's structure and ground state.", "The crystal's relaxation began in space group Pbcm with 64 atoms in the primitive cell, and ended within 0.03 Å of the higher symmetry of space group P6_3/mmc.", "The crystal lies 10 meV per atom above another structure of this formula, a measured one (COD 9008599) in space group Fm-3m."]}, "run_times": {"this_property": ["r²SCAN single point with electric field gradients (32 atoms, 100 k-points): 11 s on 16 vCPUs (AMD EPYC).", "r²SCAN single point (32 atoms, 100 k-points): 11 s on 16 vCPUs (AMD EPYC).", "Together these used 5.9 vCPU-minutes."]}}